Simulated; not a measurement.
{"formula": "Ba2CrThTe7", "space_group": "Pnma", "property": "electric field gradients and quadrupole couplings", "method": {"name": "r²SCAN+rVV10", "program": "dft", "known_error": "In our tests on 74 crystals, none a known magnet or with a U, 83 quadrupole couplings lay typically 10% from the measured ones, but small ones can be far off, and in four salts with nearly degenerate d orbitals Fe's Mössbauer splittings were mostly 1.6 to 3 times too large."}, "notes": ["The gradients are for atoms at rest. Vzz is the tensor's principal value of largest size. A coupling is the size of eQVzz/h, for the isotope's tabulated quadrupole moment Q (Stone, IAEA, INDC(NDS)-0833, 2021). A site's number counts its element's sites in the structure's order.", "Spin–orbit coupling is left out, which can move the gradients at and beside Th and Te. In our tests it moved some heavy elements' by next to nothing, and Bi's in Bi₂Se₃ by over half.", "We haven't compared a gradient at Th with measurement, so the known error doesn't cover it.", "The gradients are those of the magnetic state, whose order, uneven filling of the orbitals or slight distortion can give a site a gradient or an asymmetry that the structure's symmetry forbids. Where it makes a site's atoms differ, the largest is given. An NQR line leaves out the hyperfine field of that order, which would split it.", "The remaining notes are on the crystal's structure and ground state.", "r²SCAN+rVV10 can give a metal moments that are too large, or that the real one lacks, and can choose the wrong order."], "caution": "Some of these results are doubtful; see the notes after them.", "structure": {"cell": {"a": 12.673, "b": 6.229, "c": 18.866}, "sites": [["Ba", "4c", 0.0535, 0.25, 0.2252], ["Ba", "4c", 0.1765, 0.25, 0.5571], ["Cr", "4a", 0, 0, 0], ["Th", "4c", 0.2099, 0.25, 0.8745], ["Te", "4c", 0.1707, 0.25, 0.0412], ["Te", "4c", 0.3644, 0.25, 0.417], ["Te", "4c", 0.458, 0.25, 0.6183], ["Te", "8d", 0.0755, 0.5004, 0.3989], ["Te", "8d", 0.1931, 0.001, 0.7286]], "relaxed_in": "r²SCAN+rVV10", "starting_structure": "a calculated one from the Materials Project"}, "values": {"sites": {"Ba1": {"Vzz_1e21_V_per_m2": -5.05, "asymmetry": 0.6, "Vzz_axis": "at 26° to its shortest bond (to Te)", "isotope": "137Ba", "quadrupole_coupling_size_MHz": 28.8, "highest_NQR_line_MHz": 15.3}, "Ba2": {"Vzz_1e21_V_per_m2": -5.19, "asymmetry": 0.74, "Vzz_axis": "at 38° to its shortest bond (to Te)", "isotope": "137Ba", "quadrupole_coupling_size_MHz": 29.6, "highest_NQR_line_MHz": 16.1}, "Cr": {"Vzz_1e21_V_per_m2": 1.47, "asymmetry": 0.67, "isotope": "53Cr", "quadrupole_coupling_size_MHz": 5.32, "highest_NQR_line_MHz": 2.85}, "Th": {"Vzz_1e21_V_per_m2": -13.0, "asymmetry": 0.97, "isotope": "229Th", "quadrupole_coupling_size_MHz": 975, "highest_NQR_line_MHz": 259}, "Te1": {"Vzz_1e21_V_per_m2": -18.1, "asymmetry": 0.75}, "Te2": {"Vzz_1e21_V_per_m2": -30.1, "asymmetry": 0.45}, "Te3": {"Vzz_1e21_V_per_m2": -17.7, "asymmetry": 0.74}, "Te4": {"Vzz_1e21_V_per_m2": 59.8, "asymmetry": 0.1}, "Te5": {"Vzz_1e21_V_per_m2": 60.3, "asymmetry": 0.13}}}, "ground_state": {"method": "r²SCAN+rVV10", "program": "dft", "energy_above_hull_meV_per_atom": 5, "magnetic_order": "antiferromagnetic"}, "notes_on_the_results": {"notes": ["At Cr, Th, Te1, Te2, Te3, Te4 and Te5, a coarser mesh of k-points may change the gradient by up to a quarter, or by 0.04 × 10²¹ V/m² where it is small.", "Where the asymmetry is near 1, Vzz's sign and axis say little."]}, "run_times": {"this_property": ["r²SCAN+rVV10 single point with electric field gradients, 2 runs (44 atoms, spin-polarised): 7.4 min (40 k-points) and 20 min (72 k-points) on 16 vCPUs (Intel Xeon)."]}}